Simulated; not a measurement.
{"material": "amorphous SiO₂/largely crystalline HfO₂ with an oxide layer of 50% Dy and 50% Pa", "family": "dipole layers between amorphous silica and largely crystalline hafnia", "design": {"dopant": "Dy", "codopant": "Pa", "share": 50}, "added_cations_1e14_per_cm2": {"Dy": 3.63, "Pa": 3.63}, "method": "Learned potentials made this structure. NEP89 quenched the two films, and PET-MAD relaxed them, and then, with every mass set to 25 u, melted the middle of the stack at 5000 K, held it at 3200 K for 4.5 ps, cooled it to 1400 K in 9 ps and then to 100 K, and relaxed it. r²SCAN in our DFT code at 500 eV (PAW, Γ point, dipole correction) then relaxed it for up to 12 steps, towards 0.12 eV/Å. Atoms tagged 0 stayed where the potentials put them, and those tagged 2 moved as one body. The undoped stacks' and crystalline oxides' values were calculated beforehand in our DFT code, with the same PAW files. A threshold shift is the vacuum step of a blank, which is the same stack with a layer of HfO₂, less this stack's. The learned potential is poor for open 4f shells, so it melted Y in place of Dy, and only the DFT relaxation tells the two apart. There Dy is trivalent, with its 4f electrons held in the core, so their levels are left out of the gap.", "check_against_measurements": "This method missed its check: for six elements, differences between mean shifts were 0.32 V off, where 0.25 was allowed and predicting no change gives 0.44. That supports a large change's direction, and not its size. The other quantities are unchecked. Measured with Dy alone, in other stacks: about −0.25 V from a 1 nm cap, of which an unknown share reached the interface (Van Elshocht et al., Journal of Vacuum Science and Technology B 27, 209, 2009). No measured shift was compared for Pa.", "limits": "There is no silicon channel, gate metal or fixed charge, and the layer was put at the interface by hand. The potentials have no explicit long-range electrostatics. PET-MAD's energies favour large dipoles more than r²SCAN's do, so it probably exaggerates differences between layers. The slab's free faces can set its gap. The melt's height is fixed by an assumed volume for each oxide, which the added thickness mostly repeats.", "note": "This is one small glass. Its step scatters from glass to glass by 0.6 to 1.2 V, depending on the layer, so only the mean of many is a prediction. A state's shares are as our DFT code divides it among the atoms, and another division would give other shares.", "caution": "Some of these results are doubtful; see the notes after them.", "zero_of_the_shifts": "The blank only adds HfO₂ to HfO₂, which should shift nothing, yet its vacuum step lies 0.26 ± 0.05 V from that of the stack with no layer, for an unknown cause. So the zero of these shifts is unsure by about that much, and those from the blank were mostly more negative than the measured ones. This layer's mean shift is negative from the blank and positive from the stack with no layer, so the calculation doesn't show which way it moves a threshold.", "threshold_shift_of_all_cells_V": {"mean": -0.192, "standard_error": 0.068, "cells": 128, "mean_from_the_stack_with_no_layer": 0.073}, "r2SCAN": {"vacuum_step_hafnia_less_silica_eV": -1.988, "slab_gap_eV": 3.057, "highest_filled_state_shares": {"O": 0.92, "Si": 0.03, "Hf": 0.0, "Pa": 0.03, "Dy": 0.01}, "lowest_empty_state_shares": {"O": 0.09, "Si": 0.0, "Hf": 0.0, "Pa": 0.9, "Dy": 0.0}, "threshold_shift_V": -0.398, "largest_force_left_eV_per_angstrom": 0.067, "dopants": {"Dy": {"effective_coordination_number": 5.31, "oxygen_bond_angstrom": 2.228, "share_of_its_oxygens_on_Si": 0.44, "share_of_its_oxygens_on_Hf": 0.56}, "Pa": {"effective_coordination_number": 5.43, "oxygen_bond_angstrom": 2.159, "share_of_its_oxygens_on_Si": 0.25, "share_of_its_oxygens_on_Hf": 0.65}}, "Si_O_Si_bridges": 42, "oxygens_on_one_Si": 12, "O_O_bonds": 0}, "structure_from_the_learned_potentials": {"cell_angstrom": [10.5, 10.5, 29.0], "elements": "O Si Si Si O O O Si O O O Si Si O Si O Si Si Si O Si O O Si O O O Si Si O O O O O Si O O Si O O Si O O O O Si O O Si O O O O Si O Si O O O Si Si O O Si O O O O O O O O Hf O O Hf O O O O Hf O O Hf Hf O Hf O O O Hf O Hf O O O O O Hf O Hf O O O Hf O O Hf O O Hf Hf O O Hf O O O O Hf Hf O O O O Hf O Hf O O Hf O O O Hf O O O Hf O Hf O O Hf Pa O O O O O O O Pa O Dy O O O Dy O Pa O Dy O Pa O Dy O", "tags": "111000111110010001101110010110011100010110000011001010110000011100100001212122111212211222111112212121112212111121222211221111222212112222221121111111111111111111111111", "positions_angstrom": [[4.679, 0.408, 17.902], [4.02, 4.352, 11.431], [6.37, 7.44, 9.274], [1.159, 3.825, 6.072], [6.919, 7.622, 6.087], [6.469, 1.469, 6.309], [10.236, 4.253, 10.035], [9.16, 3.636, 11.085], [9.159, 9.712, 14.727], [6.748, 5.914, 16.114], [4.221, 0.216, 11.138], [8.874, 3.632, 6.397], [10.361, 4.846, 8.572], [1.053, 9.948, 13.687], [3.841, 4.795, 5.876], [1.033, 4.197, 7.658], [7.846, 0.888, 6.986], [8.243, 1.136, 10.034], [4.212, 9.417, 10.172], [4.77, 3.497, 5.476], [6.804, 5.498, 11.758], [9.856, 0.987, 10.013], [3.852, 6.258, 15.764], [8.081, 8.376, 6.971], [1.217, 0.791, 8.308], [8.269, 4.803, 11.779], [1.856, 8.238, 7.489], [0.648, 9.043, 12.327], [0.462, 10.466, 9.53], [8.982, 2.022, 6.69], [10.392, 9.069, 8.941], [5.618, 4.389, 11.577], [3.307, 8.236, 10.83], [6.803, 6.426, 10.423], [2.26, 1.358, 7.206], [3.602, 4.779, 7.475], [3.718, 9.927, 8.699], [8.735, 8.329, 13.925], [2.317, 4.683, 5.283], [8.061, 2.727, 10.296], [0.161, 10.217, 15.105], [7.567, 8.204, 8.531], [1.594, 2.268, 6.057], [10.159, 4.002, 5.446], [4.715, 6.122, 5.554], [6.066, 3.047, 6.36], [3.272, 5.744, 11.778], [5.614, 8.68, 9.972], [0.318, 7.854, 7.965], [0.245, 6.421, 8.738], [1.072, 9.95, 11.026], [8.157, 9.908, 6.43], [4.884, 4.148, 14.524], [4.162, 3.597, 8.417], [9.618, 8.523, 12.547], [3.027, 7.298, 12.118], [7.372, 3.883, 5.835], [3.384, 2.216, 8.018], [7.768, 0.681, 8.572], [3.17, 9.232, 7.323], [5.41, 7.195, 6.564], [3.787, 3.982, 9.893], [6.517, 6.174, 13.155], [8.301, 5.713, 15.648], [5.585, 6.609, 8.079], [2.811, 0.039, 6.429], [7.57, 0.239, 11.142], [9.612, 7.793, 6.844], [8.996, 4.578, 7.72], [4.389, 8.449, 6.632], [5.712, 3.369, 7.932], [3.724, 7.672, 13.513], [4.372, 0.33, 23.288], [1.963, 5.569, 19.921], [5.844, 0.331, 21.903], [3.361, 0.378, 19.573], [3.079, 9.088, 23.66], [8.364, 7.329, 21.709], [4.618, 2.173, 19.681], [5.755, 2.053, 13.11], [8.49, 0.192, 19.635], [8.368, 3.83, 21.71], [1.252, 5.871, 15.996], [4.372, 3.83, 23.291], [6.956, 5.583, 22.195], [1.971, 9.066, 20.076], [6.633, 3.108, 14.597], [5.839, 7.332, 21.901], [0.273, 2.08, 23.711], [0.272, 9.082, 23.714], [5.98, 9.009, 18.274], [3.474, 1.65, 15.058], [8.457, 3.945, 19.623], [8.132, 1.827, 14.217], [9.738, 9.065, 19.996], [3.119, 0.331, 21.702], [5.52, 9.079, 23.716], [4.774, 7.322, 18.006], [9.624, 3.83, 23.291], [7.207, 9.083, 20.064], [1.706, 5.585, 22.189], [2.08, 7.518, 17.96], [9.964, 0.392, 18.326], [2.05, 2.098, 19.968], [1.709, 2.082, 22.188], [0.588, 7.334, 21.898], [3.316, 9.266, 15.819], [6.959, 2.08, 22.196], [4.965, 10.243, 13.858], [2.089, 0.157, 18.061], [4.747, 0.186, 15.88], [8.618, 7.375, 19.636], [5.844, 3.832, 21.904], [7.164, 5.609, 20.005], [1.708, 9.083, 22.187], [0.593, 0.332, 21.898], [0.271, 5.582, 23.714], [5.517, 5.582, 23.717], [10.03, 7.483, 18.119], [3.352, 3.828, 19.501], [9.622, 7.331, 23.291], [8.37, 0.324, 21.71], [9.278, 5.295, 16.862], [9.687, 5.618, 19.855], [7.145, 3.837, 18.101], [3.397, 7.34, 19.543], [3.117, 3.833, 21.707], [9.627, 0.328, 23.29], [8.33, 5.583, 23.664], [8.333, 2.083, 23.666], [0.672, 9.171, 18.481], [3.077, 5.587, 23.66], [8.951, 6.99, 14.815], [4.646, 3.939, 17.689], [6.958, 9.081, 22.194], [3.112, 7.34, 21.705], [0.592, 3.833, 21.898], [3.08, 2.084, 23.66], [4.369, 7.333, 23.289], [5.521, 2.08, 23.717], [5.991, 5.667, 18.214], [7.27, 7.396, 18.175], [8.33, 9.08, 23.667], [6.06, 2.098, 18.233], [3.267, 4.072, 15.731], [0.642, 9.151, 16.236], [10.016, 2.889, 12.199], [4.495, 5.532, 19.716], [10.036, 3.368, 18.618], [7.152, 0.325, 18.171], [7.205, 8.608, 13.617], [7.499, 2.082, 20.006], [0.513, 5.541, 18.104], [3.306, 3.146, 12.259], [7.13, 0.254, 13.14], [4.488, 9.116, 19.738], [6.008, 1.952, 16.135], [5.99, 9.144, 16.227], [10.014, 2.979, 14.246], [1.608, 3.636, 14.735], [2.244, 7.616, 15.585], [0.269, 1.245, 15.567], [0.864, 1.909, 17.737], [8.299, 4.37, 14.714], [3.76, 1.239, 12.963], [2.086, 3.829, 17.782], [5.626, 7.376, 14.657], [1.447, 7.628, 12.448]]}, "structure_after_r2SCAN": {"cell_angstrom": [10.5, 10.5, 29.0], "elements": "O Si Si Si O O O Si O O O Si Si O Si O Si Si Si O Si O O Si O O O Si Si O O O O O Si O O Si O O Si O O O O Si O O Si O O O O Si O Si O O O Si Si O O Si O O O O O O O O Hf O O Hf O O O O Hf O O Hf Hf O Hf O O O Hf O Hf O O O O O Hf O Hf O O O Hf O O Hf O O Hf Hf O O Hf O O O O Hf Hf O O O O Hf O Hf O O Hf O O O Hf O O O Hf O Hf O O Hf Pa O O O O O O O Pa O Dy O O O Dy O Pa O Dy O Pa O Dy O", "tags": "111000111110010001101110010110011100010110000011001010110000011100100001212122111212211222111112212121112212111121222211221111222212112222221121111111111111111111111111", "positions_angstrom": [[4.825, 0.737, 17.857], [4.03, 4.45, 11.416], [6.381, 7.438, 9.274], [1.159, 3.825, 6.072], [6.919, 7.622, 6.087], [6.469, 1.469, 6.309], [10.242, 4.277, 10.046], [9.212, 3.638, 11.12], [9.138, 9.83, 14.607], [6.835, 6.186, 16.114], [4.283, 0.284, 11.105], [8.874, 3.632, 6.397], [10.361, 4.846, 8.572], [1.061, 10.012, 13.655], [3.841, 4.795, 5.876], [1.033, 4.197, 7.658], [7.846, 0.888, 6.986], [8.251, 1.133, 10.035], [4.252, 9.469, 10.16], [4.77, 3.497, 5.476], [6.853, 5.545, 11.783], [9.86, 0.962, 10.03], [3.962, 6.466, 15.805], [8.081, 8.376, 6.971], [1.217, 0.791, 8.308], [8.282, 4.769, 11.852], [1.856, 8.238, 7.489], [0.692, 9.102, 12.293], [0.471, 10.465, 9.514], [8.982, 2.022, 6.69], [10.392, 9.069, 8.941], [5.624, 4.495, 11.577], [3.314, 8.336, 10.85], [6.874, 6.473, 10.454], [2.26, 1.358, 7.206], [3.602, 4.779, 7.475], [3.718, 9.927, 8.699], [8.746, 8.432, 13.8], [2.317, 4.683, 5.283], [8.11, 2.721, 10.348], [0.133, 10.326, 15.033], [7.567, 8.204, 8.531], [1.594, 2.268, 6.057], [10.159, 4.002, 5.446], [4.715, 6.122, 5.554], [6.066, 3.047, 6.36], [3.3, 5.856, 11.731], [5.618, 8.669, 9.978], [0.318, 7.854, 7.965], [0.245, 6.421, 8.738], [1.132, 9.978, 10.993], [8.157, 9.908, 6.43], [4.864, 4.339, 14.502], [4.162, 3.597, 8.417], [9.661, 8.587, 12.454], [3.068, 7.396, 12.124], [7.372, 3.883, 5.835], [3.384, 2.216, 8.018], [7.768, 0.681, 8.572], [3.17, 9.232, 7.323], [5.41, 7.195, 6.564], [3.805, 3.99, 9.902], [6.597, 6.164, 13.226], [8.393, 5.937, 15.692], [5.585, 6.609, 8.079], [2.811, 0.039, 6.429], [7.567, 0.258, 11.155], [9.612, 7.793, 6.844], [8.996, 4.578, 7.72], [4.389, 8.449, 6.632], [5.712, 3.369, 7.932], [3.804, 7.779, 13.502], [4.589, 0.683, 23.259], [2.155, 5.937, 19.92], [6.061, 0.684, 21.874], [3.506, 0.73, 19.527], [3.296, 9.441, 23.631], [8.582, 7.682, 21.679], [4.821, 2.482, 19.664], [5.786, 2.213, 13.044], [8.665, 0.548, 19.587], [8.585, 4.183, 21.68], [1.412, 6.119, 15.956], [4.589, 4.184, 23.261], [7.173, 5.936, 22.165], [2.154, 9.42, 20.014], [6.685, 3.378, 14.472], [6.056, 7.685, 21.871], [0.49, 2.433, 23.682], [0.49, 9.435, 23.684], [6.151, 9.336, 18.245], [3.549, 1.847, 14.957], [8.645, 4.279, 19.577], [8.161, 2.077, 14.139], [9.92, 9.432, 19.952], [3.336, 0.684, 21.673], [5.737, 9.432, 23.687], [4.943, 7.652, 17.983], [9.841, 4.183, 23.262], [7.398, 9.429, 20.023], [1.923, 5.938, 22.16], [2.236, 7.803, 17.897], [10.138, 0.761, 18.277], [2.258, 2.444, 19.993], [1.926, 2.436, 22.158], [0.805, 7.687, 21.869], [3.439, 9.496, 15.833], [7.176, 2.434, 22.167], [5.044, 10.425, 13.836], [2.229, 0.558, 17.988], [4.85, 0.454, 15.86], [8.804, 7.719, 19.605], [6.061, 4.185, 21.874], [7.362, 5.948, 19.976], [1.925, 9.436, 22.157], [0.81, 0.685, 21.868], [0.488, 5.935, 23.684], [5.734, 5.935, 23.687], [10.23, 7.803, 18.149], [3.542, 4.138, 19.524], [9.839, 7.684, 23.261], [8.587, 0.678, 21.681], [9.363, 5.699, 16.943], [9.874, 5.946, 19.834], [7.297, 4.166, 18.083], [3.565, 7.676, 19.5], [3.334, 4.186, 21.677], [9.844, 0.682, 23.26], [8.548, 5.936, 23.635], [8.55, 2.436, 23.636], [0.826, 9.542, 18.436], [3.294, 5.94, 23.63], [9.004, 7.139, 14.733], [4.794, 4.2, 17.672], [7.175, 9.434, 22.164], [3.33, 7.693, 21.675], [0.809, 4.186, 21.869], [3.298, 2.437, 23.63], [4.586, 7.686, 23.26], [5.738, 2.434, 23.687], [6.163, 5.999, 18.216], [7.438, 7.723, 18.145], [8.548, 9.433, 23.637], [6.216, 2.427, 18.178], [3.384, 4.308, 15.823], [0.698, 9.358, 16.197], [10.145, 2.956, 12.225], [4.685, 5.863, 19.688], [10.226, 3.731, 18.534], [7.317, 0.662, 18.117], [7.221, 8.704, 13.473], [7.698, 2.426, 19.969], [0.689, 5.859, 18.112], [3.301, 3.31, 12.319], [7.191, 0.411, 13.162], [4.662, 9.464, 19.691], [6.09, 2.27, 16.055], [6.126, 9.444, 16.171], [10.058, 3.149, 14.28], [1.468, 3.556, 15.484], [2.38, 7.866, 15.564], [0.162, 1.349, 15.464], [0.979, 2.271, 17.456], [8.396, 4.535, 14.859], [3.839, 1.367, 12.896], [2.288, 4.188, 17.868], [5.72, 7.561, 14.641], [1.499, 7.701, 12.496]]}, "notes_on_the_results": {"known_limit": "Where our DFT code holds a lanthanide's 4f shell in the core, it uses pslibrary's PAW files with an added f projector. That projector was set by agreement with VASP, so a repeat in VASP isn't wholly independent. "}, "run_times": ["melt and quench of 2 cells with the learned potential PET-MAD, 64 runs (168 atoms): 2,068 to 5,717 s each on 4 vCPUs (AMD EPYC, Intel Xeon).", "r²SCAN relaxation in our DFT code, 128 runs (168 atoms): 324 to 1,745 s each on 16 vCPUs (AMD EPYC, Intel Xeon).", "HSE06 single point in our DFT code, 4 runs (168 atoms): 558 to 1,203 s each on 16 vCPUs (AMD EPYC, Intel Xeon)."]}